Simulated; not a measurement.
{"property": "binding of a point defect to a dislocation", "host": "ZnO", "host_structure": "wurtzite", "dislocation": "threading mixed (a+c) dislocation", "burgers_vector": "1/3⟨11-23⟩, 6.13 Å long", "line": "[0001]", "glide_plane": "{1-100}", "form": "a bonding from a further search", "defect": "interstitial Li", "series": ["Interstitials at the threading mixed (a+c) dislocation in ZnO, by defect", "Interstitial Li at the dislocations of ZnO, by dislocation"], "definition": "The defect's energy in the perfect crystal less that at its best place found at the core, each over the same cell without it, so that a positive value means attraction. The defect is defined by the atoms added and removed, and may take any shape. The main value has the Fermi level at the middle of each method's own gap, and on each side the charge that HSE06 makes stable there, among those found. The cores' own bands keep their filling.", "cell": "A periodic cell of 672 atoms, 10.4 Å long along the line, has two straight dislocations of opposite sign. Each lies 17 Å from the nearest other, and the cell was strained to cancel its mean stress, except along the line. One dislocation takes the defect.", "method": "Plane-wave PAW DFT in our DFT code, at 0 K, with no vibrations or spin–orbit coupling. Every run has a cutoff of 330 eV (the middle of its fade, and below the program's default for many elements) and Gaussian smearing of 0.01 eV. r²SCAN relaxed the structures, at its own lattice. The values in HSE06 and a dielectric-dependent r²SCAN hybrid (23.0% exact exchange, which is 1/ε∞ in r²SCAN) are single points on those. Each supercell's energy follows our DFT code's search for lower electronic states, magnetic ones included. The reference is a perfect supercell of 672 atoms with the same length along the line. Forces are under 0.02 eV/Å, at the k-point (¼, ¼, ¼). Charged cells have Kumagai and Oba's correction, with r²SCAN's static permittivity (a mean of 9.1), and the two cells are aligned by the potential at the atoms farthest from the cores. A charge counts only where our own test finds its carriers bound to the defect, and not spread through the cell or along a core. A carrier that only a hybrid's own relaxation would trap is missed.", "search": "At the core the learned potential PET-MAD made 96 relaxations, from unlike hollows and other places and from random leaps. At each charge of the main search another learned potential relaxed 76 starts. In 56 more in all, the interstitial had changed places with a near atom. DFT relaxed 9 structures: the lowest of those, and at other charges its own lowest. The perfect crystal was searched likewise, with 2 in DFT.", "known_errors": "This kind of calculation missed its small check against measurements. In Si, r²SCAN binds neutral O 44% and neutral B 90% more strongly than measured, and neutral Au 53% more weakly, though measurements average over sites. A weaker check of sites, mostly against images of nitride alloys, passed with 9 of 10: in eight cases in GaN, AlN and diamond (four from one experiment) r²SCAN puts the solute on the observed side of the core, as its size alone would, and in GaN it picks the dislocation that gathers more Al, but not the one that gathers more Mg. Binding energies in other hosts, and the charge levels, are unchecked. In 15 repeats, a cell with 1.8 times the atoms changed r²SCAN's binding by 0.025 eV (3%) on average, and by up to 0.08 eV (20%) for a charged dopant in GaAs. In 5, a longer line changed it by 0.016 eV (1%) on average. In 29 random cases, two searches from different seeds, one twice as wide and neither with exchanges of atoms, gave main values within 0.05 eV in 25. For a vacancy and an interstitial in SiC they differed by 0.6 and 0.7 eV (19 and 66%). In 6 cases the energy at some charge differed by over 0.1 eV, so the other charges and the levels are less sure. On 67 bindings in 14 semiconductors, r²SCAN in VASP differed by 0.024 eV (2%) on average, and at most by 0.18 eV (43%), for Cu in InP. That leaves out five in which VASP ended in another spin state, and those in which it gave no value. In 58 tests of r²SCAN, PBEsol and RPBE on small cells, these settings gave forces within 0.5% of those at 600 eV with the default cores.", "charge": {"at_the_core": 1, "in_the_perfect_crystal": 1}, "binding_energy_eV": {"r²SCAN": 0.67, "HSE06": 0.68, "dielectric-dependent r²SCAN hybrid": 0.72}, "agreement": "All find attraction. They span 0.05 eV, or 7% of their mean size.", "by_charge": {"+3": {"r²SCAN at the core": "leaves holes in a band", "r²SCAN in the perfect crystal": "not calculated"}, "+1": {"r²SCAN at the core": "4 O at 1.79–2.23 Å, 0.0 μB", "r²SCAN in the perfect crystal": "3 O at 1.92 Å, 0.0 μB", "binding_eV": {"r²SCAN": 0.67, "HSE06": 0.68}}, "0": {"r²SCAN at the core": "leaves electrons in a band", "r²SCAN in the perfect crystal": "leaves electrons in a band"}, "−1": {"r²SCAN at the core": "leaves electrons in a band", "r²SCAN in the perfect crystal": "not calculated"}}, "charge_levels": {"about": "Transitions between the charges that count, in eV above the perfect crystal's valence edge, so with no shallow, hydrogen-like ones. HSE06 has only the charges that r²SCAN makes stable, or nearly so, in or near its gap, at the core or in the crystal. The core's are given only within the window in which the clean core stays neutral, as judged by the clean array's bands and by opening or forming a bond to trap two carriers, with like trials of one. Here it's narrowed by a deeper trap, which separate runs found by relaxing a guest's charged form without the guest.", "r²SCAN": {"crystal's_gap": 1.26, "in_the_perfect_crystal": "none found", "window": [0.11, 1.19], "at_the_core": "none found", "binding_eV_with_the_Fermi_level_at_the_window's_ends": [0.67, 0.67]}, "HSE06": {"crystal's_gap": 2.54, "in_the_perfect_crystal": "none found", "window": [0.33, 2.45], "at_the_core": "none found", "binding_eV_with_the_Fermi_level_at_the_window's_ends": [0.68, 0.68]}}, "by_place": {"about": "r²SCAN's binding at each unlike place that it relaxed, with the charge +1 there and in the perfect crystal.", "columns": ["x from the core's middle (Å)", "y", "the clean site's volume (% over the crystal's)", "nearest atoms", "binding (eV)"], "rows": [[0.9, 1.7, -3.9, "4 O at 1.79–2.23 Å", 0.67], [-1.8, -0.4, -3.3, "3 O at 1.79–1.92 Å", 0.66], [0.4, -2.9, 3.0, "4 O + 3 Zn at 1.95–2.43 Å", 0.56], [0.8, -2.8, 2.0, "4 O at 1.90–2.11 Å", 0.47]]}, "structures_in_r²SCAN": {"about": "Of the main states. Atoms are given in Å from the guest, with z along the line, and at the core y normal to {1-100}. The crystal's nearest neighbours are 1.97 Å apart. An interstitial's clean site is the six nearest atoms of the clean cell. A Löwdin charge depends on its basis, and suits only a comparison of the two places.", "clean_core": {"period_ang": 5.21, "in_5.21_ang_of_line": {"rings_of_3_4_5_or_7_atoms": {"4": 2}, "atoms_without_their_four_usual_neighbours": {"Zn bonded to 3 O": 1, "Zn bonded to 5 O": 1}}, "shortest_and_longest_bonds_ang": {"Zn–O": [1.88, 2.33]}, "least_and_greatest_bond_angle_deg": [82, 165]}, "at_the_core": {"ang_from_the_core's_middle": 2.0, "side": "the extra half-plane's (compressed)", "clean_site's_Voronoi_volume_percent_over_the_crystal's": -3.9, "electron's_potential_energy_at_the_clean_site_over_the_far_atoms'_eV": 0.12, "nearest_atoms": "4 O at 1.79–2.23 Å", "host_atoms_that_moved_over_0.3_bonds": 1, "Lowdin_charge_e": 0.66, "moment_added_to_the_cell_muB": 0.0, "charge_correction_eV": 0.05, "atoms": ["Li 0.00 0.00 0.00", "O -0.61 1.57 -0.60", "O -1.44 -1.01 0.68", "O 0.42 -0.96 -1.77", "O 2.04 -0.31 0.84", "Zn -1.66 -1.21 -1.28", "Zn 0.88 -1.60 1.67", "Zn 2.23 -0.41 -1.16", "Zn 1.10 2.48 -0.32", "Zn -0.49 1.68 -2.47", "O 0.89 2.45 1.64", "O 0.33 -3.08 0.61", "O 2.46 1.52 -1.38", "Zn -2.05 2.45 0.35", "Zn -0.49 1.76 2.72", "Zn 0.45 -3.01 -1.35", "Zn -3.16 -0.25 1.20", "Zn 2.51 1.36 1.87", "Zn -1.46 -2.80 1.54"]}, "in_the_perfect_crystal": {"nearest_atoms": "3 O at 1.92 Å", "host_atoms_that_moved_over_0.3_bonds": 0, "Lowdin_charge_e": 0.67, "moment_added_to_the_cell_muB": 0.0, "charge_correction_eV": 0.05, "atoms": ["Li 0.00 0.00 0.00", "O 1.54 0.89 0.72", "O 0.00 -1.77 0.72", "O -1.54 0.89 0.72", "Zn 1.74 1.01 -1.31", "Zn 0.00 -2.01 -1.31", "Zn -1.74 1.01 -1.31", "Zn 0.00 1.98 1.48", "Zn 1.71 -0.99 1.49", "Zn -1.71 -0.99 1.48", "O 1.58 -0.91 -1.79", "O 0.00 1.83 -1.79", "O -1.58 -0.91 -1.79"]}}, "run_times": ["r²SCAN relaxation of the host alone in the dipole's cell, with a search for lower electronic states, in our DFT code (672 atoms): 1,126 s on 32 vCPUs (AMD EPYC).", "a search of a defect's sites and shapes, with the learned potential PET-MAD, 2 runs (672 atoms): 399 to 600 s each on 16 vCPUs (AMD EPYC).", "r²SCAN relaxation of the defect in the dipole's cell, with a search for lower electronic states, in our DFT code, 9 runs (673 atoms): 39 to 71 s each on one H100.", "relaxations with a learned potential, and not DFT, 10 runs (673 atoms): 5 to 71 s each on one shared H100.", "r²SCAN relaxation of the host after the guest has left, in the dipole's cell, with a search for lower electronic states, in our DFT code (672 atoms): 42 s on one H100.", "HSE06 single point of the defect in the dipole's cell, with a search for lower electronic states, in our DFT code (673 atoms): 86 s on one H100.", "HSE06 single point of the host alone in the dipole's cell, with a search for lower electronic states, in our DFT code (672 atoms): 87 s on one H100.", "r²SCAN relaxation of carriers that the clean core traps, in the dipole's cell, with a search for lower electronic states, in our DFT code, 6 runs (672 atoms): 1,038 to 6,710 s each on 32 vCPUs (AMD EPYC, Intel Xeon).", "dielectric-dependent r²SCAN hybrid single point of the defect in the dipole's cell, with a search for lower electronic states, in our DFT code (673 atoms): 112 s on one H100.", "dielectric-dependent r²SCAN hybrid single point of the host alone in the dipole's cell, with a search for lower electronic states, in our DFT code (672 atoms): 110 s on one H100.", "r²SCAN relaxation of the host alone in the perfect supercell, with a search for lower electronic states, in our DFT code (672 atoms): 620 s on 32 vCPUs (AMD EPYC).", "r²SCAN relaxation of the defect in the perfect supercell, with a search for lower electronic states, in our DFT code, 2 runs (673 atoms): 38 to 43 s each on one H100.", "HSE06 single point of the defect in the perfect supercell, with a search for lower electronic states, in our DFT code (673 atoms): 85 s on one H100.", "HSE06 single point of the host alone in the perfect supercell, with a search for lower electronic states, in our DFT code (672 atoms): 86 s on one H200.", "dielectric-dependent r²SCAN hybrid single point of the defect in the perfect supercell, with a search for lower electronic states, in our DFT code (673 atoms): 108 s on one H100.", "dielectric-dependent r²SCAN hybrid single point of the host alone in the perfect supercell, with a search for lower electronic states, in our DFT code (672 atoms): 106 s on one H200."]}